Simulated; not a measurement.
{"film": "amorphous In–Ga–Zn oxide (In:Ga:Zn = 1:2:1)", "defect": "none", "method": "Plane-wave PAW DFT in VASP 6.6.1, with the potentials In_d, Ga_d_GW, Zn, O and H, at 450 eV, in a periodic amorphous cell of about 72 metal atoms, made self-consistent at the one k-point (¼, ¼, ¼). Each run begins with a rough one in PBEsol, which in a charged cell gives a BRMIX warning, as it starts from neutral atoms. Every run is a single point at a structure that r²SCAN relaxed in our DFT code, in a cell that a learned potential had quenched. r²SCAN and LAK are meta-GGAs, and HSE06 is a screened hybrid. A shift is a core electron's binding energy, as XPS sees it, less its element's mean in the perfect cell. An initial-state shift has no hole, and is that of the depth of r²SCAN's 1s level, for the metals too. A shift with the hole comes from the cost in total energy of taking an electron from one atom's O 1s, In 3d, Ga 2p or Zn 2p shell and out of the cell, while the valence electrons relax, without spin, and the atoms and the other core electrons are held. That cost less the 1s level's depth is set against its mean over eight O, or two atoms of that metal, drawn at random from the perfect cell, and the difference is added to the initial-state shift. So a cell's drawn atoms of one element have the same mean shift in every method, and the methods' agreement on the metals is partly by construction. The crystals were relaxed in r²SCAN in VASP, and then run likewise. In, Ga and Zn count as bonded to O within 2.65, 2.35 and 2.5 Å, and to H within 2.45, 2.2 and 2.25, and H to O within 1.3.", "film's_making": "The film is modelled by 8 cubic, periodic and stoichiometric cells of 171 atoms, with no surface and no hydrogen of their own. A learned potential cooled each from a melt, at 10 K/ps from 1,900 to 700 K, at no pressure. r²SCAN relaxed the cells to zero pressure, though a cube keeps a shear stress of about 1 GPa, and aged them: it put a vacancy (neutral, and +2) or a proton at each O, or a hydride beside each metal atom, relaxed, undid that and relaxed again, and kept any form that was over 0.04 eV lower with no O–O or metal–metal bond. A wider search can still find lower ones. A sputtered or ALD film isn't made so, and its structure may differ.", "known_errors": "An initial-state shift can have the wrong sign beside a defect: in our first 450 or so defects, r²SCAN's hole added 0.4 to 1.0 eV at a hydroxyl, and took 0.3 to 1.0 eV from a metal with trapped electrons, 0.2 ± 0.1 from a hydride's metal and 0.1 ± 0.2 from an O beside a vacancy. Beside a charged defect that was alone, with no free carriers, the shifts would be roughly 0.2 eV higher for each positive charge and lower for each negative one, which can be 100% of them, and that isn't added. The few drawn atoms leave the zero of the shifts with a hole unsure by about 0.04 eV, or 8% of a shift of 0.5 eV. In five defects' cells, a cutoff of 600 eV or four k-points moved r²SCAN's shifts by at most 0.01 eV, or 2% of their mean size. Between gases, such shifts were within about 5% of those of PySCF with all electrons, though each metal had only two or three gases. No larger cell was tried, and no second code has repeated a film.", "lab_check": "Against hydroxyls' measured O 1s shifts in eight crystalline hydroxides and oxyhydroxides, r²SCAN's were 14% (0.16 eV) off on average, mostly too small, which passes our bar of 25%. LAK's and HSE06's were 12% off. In amorphous InGaZnO₄, ZnGa₂O₄ and ZnAl₂O₄, seven separations of O 1s from a metal's line, less the same in that metal's own oxide, were 92% (0.23 eV) off in r²SCAN, which misses that bar, though the sources themselves scatter by 0.1 to 0.3 eV. The shifts of metal–metal bonds in GaSe and InSe had the right sign and were 33% too small, but are too few for a test. No shift at a vacancy or a hydride was checked.", "series": "XPS shifts: perfect cells of amorphous In–Ga–Zn oxide (In:Ga:Zn = 1:2:1)", "cell": {"name": "cell 6", "atoms": "In18 Ga36 Zn18 O99", "side_Å": 13.02, "film's_density_g/cm³": 5.66}, "atoms": [{"line": "In 3d of atom 0", "neighbours": "O at 2.02, 2.14, 2.16, 2.21 and 2.25 Å; nearest metal Ga at 3.27 Å", "initial-state_shift_in_r²SCAN_eV": 0.01, "shift_with_the_hole_eV": {"r²SCAN": 0.03, "LAK": 0.03, "HSE06": 0.02}}, {"line": "In 3d of atom 2", "neighbours": "O at 2.11, 2.14, 2.14, 2.14 and 2.34 Å; nearest metal Ga at 3.12 Å", "initial-state_shift_in_r²SCAN_eV": 0.23, "shift_with_the_hole_eV": {"r²SCAN": 0.21, "LAK": 0.22, "HSE06": 0.22}}, {"line": "Ga 2p of atom 24", "neighbours": "O at 1.83, 1.84, 1.85, 1.99 and 2.08 Å; nearest metal Ga at 2.86 Å", "initial-state_shift_in_r²SCAN_eV": -0.34, "shift_with_the_hole_eV": {"r²SCAN": -0.33, "LAK": -0.32, "HSE06": -0.34}}, {"line": "Ga 2p of atom 41", "neighbours": "O at 1.81, 1.83, 1.83 and 1.89 Å; nearest metal Ga at 3.04 Å", "initial-state_shift_in_r²SCAN_eV": 0.22, "shift_with_the_hole_eV": {"r²SCAN": 0.2, "LAK": 0.19, "HSE06": 0.22}}, {"line": "Zn 2p of atom 55", "neighbours": "O at 1.98, 1.98, 2.00 and 2.01 Å; nearest metal Ga at 2.79 Å", "initial-state_shift_in_r²SCAN_eV": 0.02, "shift_with_the_hole_eV": {"r²SCAN": 0.02, "LAK": 0.05, "HSE06": 0.02}}, {"line": "Zn 2p of atom 59", "neighbours": "O at 1.93, 1.94, 1.95 and 1.97 Å; nearest metal Ga at 3.10 Å", "initial-state_shift_in_r²SCAN_eV": -0.45, "shift_with_the_hole_eV": {"r²SCAN": -0.45, "LAK": -0.48, "HSE06": -0.45}}, {"line": "O 1s of atom 86", "neighbours_(and_how_many_O_each_metal_has)": "Ga at 1.83 Å (4 O), Ga at 1.86 Å (4 O), In at 2.14 Å (6 O)", "initial-state_shift_in_r²SCAN_eV": -0.26, "shift_with_the_hole_eV": {"r²SCAN": -0.09, "LAK": -0.09, "HSE06": -0.08}}, {"line": "O 1s of atom 99", "neighbours_(and_how_many_O_each_metal_has)": "Ga at 1.84 Å (4 O), Zn at 2.00 Å (4 O), In at 2.07 Å (6 O)", "initial-state_shift_in_r²SCAN_eV": -0.18, "shift_with_the_hole_eV": {"r²SCAN": -0.22, "LAK": -0.23, "HSE06": -0.21}}, {"line": "O 1s of atom 100", "neighbours_(and_how_many_O_each_metal_has)": "Ga at 1.81 Å (4 O), In at 2.01 Å (5 O), Zn at 2.48 Å (5 O)", "initial-state_shift_in_r²SCAN_eV": -0.54, "shift_with_the_hole_eV": {"r²SCAN": -0.61, "LAK": -0.61, "HSE06": -0.62}}, {"line": "O 1s of atom 104", "neighbours_(and_how_many_O_each_metal_has)": "Ga at 1.88 Å (4 O), Zn at 1.98 Å (4 O), Zn at 2.04 Å (4 O), In at 2.48 Å (6 O)", "initial-state_shift_in_r²SCAN_eV": 0.09, "shift_with_the_hole_eV": {"r²SCAN": 0.01, "LAK": 0.01, "HSE06": -0.01}}, {"line": "O 1s of atom 121", "neighbours_(and_how_many_O_each_metal_has)": "Ga at 1.84 Å (4 O), Ga at 1.90 Å (5 O), In at 2.39 Å (5 O)", "initial-state_shift_in_r²SCAN_eV": -0.12, "shift_with_the_hole_eV": {"r²SCAN": -0.18, "LAK": -0.17, "HSE06": -0.19}}, {"line": "O 1s of atom 140", "neighbours_(and_how_many_O_each_metal_has)": "Ga at 1.85 Å (4 O), Ga at 1.94 Å (5 O), In at 2.20 Å (6 O)", "initial-state_shift_in_r²SCAN_eV": -0.2, "shift_with_the_hole_eV": {"r²SCAN": -0.26, "LAK": -0.26, "HSE06": -0.26}}, {"line": "O 1s of atom 149", "neighbours_(and_how_many_O_each_metal_has)": "Ga at 1.84 Å (4 O), Zn at 1.91 Å (4 O), In at 2.15 Å (5 O)", "initial-state_shift_in_r²SCAN_eV": 0.06, "shift_with_the_hole_eV": {"r²SCAN": 0.07, "LAK": 0.06, "HSE06": 0.07}}, {"line": "O 1s of atom 158", "neighbours_(and_how_many_O_each_metal_has)": "Ga at 1.85 Å (4 O), Ga at 1.92 Å (5 O), In at 2.06 Å (4 O)", "initial-state_shift_in_r²SCAN_eV": -0.08, "shift_with_the_hole_eV": {"r²SCAN": 0.04, "LAK": 0.05, "HSE06": 0.05}}], "initial-state_shifts_of_all_its_atoms_in_r²SCAN_eV": {"In": {"atoms": 18, "standard_deviation": 0.32, "least": -0.66, "most": 0.65, "mean_by_neighbours,_where_three_or_more_have_them": {"the 8 with 5 O": 0.13, "the 9 with 6 O": -0.09}}, "Ga": {"atoms": 36, "standard_deviation": 0.24, "least": -0.5, "most": 0.61, "mean_by_neighbours,_where_three_or_more_have_them": {"the 30 with 4 O": 0.03, "the 6 with 5 O": -0.13}}, "Zn": {"atoms": 18, "standard_deviation": 0.29, "least": -0.68, "most": 0.63, "mean_by_neighbours,_where_three_or_more_have_them": {"the 13 with 4 O": 0.05, "the 5 with 5 O": -0.13}}, "O": {"atoms": 99, "standard_deviation": 0.37, "least": -0.92, "most": 1.08, "mean_by_neighbours,_where_three_or_more_have_them": {"the 15 with Ga2Zn": 0.08, "the 5 with Ga3": 0.24, "the 4 with GaZn2": -0.32, "the 4 with In2Ga": 0.11, "the 5 with In2GaZn": -0.03, "the 4 with In2Zn2": -0.19, "the 23 with InGa2": -0.01, "the 7 with InGa2Zn": 0.34, "the 16 with InGaZn": -0.18, "the 5 with InGaZn2": 0.32}}}, "mean_binding_energy_of_O_1s_less_a_metal_line's,_less_the_same_in_its_crystalline_oxide_eV": {"In 3d, against In₂O₃": {"r²SCAN": 0.2, "LAK": 0.21, "HSE06": 0.15}, "Ga 2p, against β-Ga₂O₃": {"r²SCAN": -0.28, "LAK": -0.24, "HSE06": -0.29}, "Zn 2p, against ZnO": {"r²SCAN": -0.33, "LAK": -0.28, "HSE06": -0.3}}, "mean_seconds_for_one_hole_on_16_vCPUs,_with_the_last_two_starting_from_r²SCAN's_orbitals": {"the start in PBEsol": 298, "r²SCAN": 486, "LAK": 502, "HSE06": 2903}, "run_times": ["r²SCAN ground state, with core levels and field gradients, in VASP (171 atoms): 1,251 s on 16 vCPUs (AMD EPYC).", "single points with a core hole in r²SCAN, then LAK, then HSE06, in VASP, 14 runs (171 atoms): 3,001 to 5,501 s each on 16 vCPUs (AMD EPYC, Intel Xeon).", "LAK ground state, with core levels and field gradients, in VASP (171 atoms): 949 s on 16 vCPUs (Intel Xeon).", "HSE06 ground state, with core levels and field gradients, in VASP (171 atoms): 5,064 s on 16 vCPUs (Intel Xeon)."]}